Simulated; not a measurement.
{"material": "amorphous SiO₂/largely crystalline HfO₂ with an oxide layer of 50% Bi and 50% Ge", "family": "dipole layers between amorphous silica and largely crystalline hafnia", "design": {"dopant": "Ge", "codopant": "Bi", "share": 50}, "added_cations_1e14_per_cm2": {"Bi": 3.63, "Ge": 3.63}, "method": "Learned potentials made this structure. NEP89 quenched the two films, and PET-MAD relaxed them, and then, with every mass set to 25 u, melted the middle of the stack at 5000 K, held it at 3200 K for 4.5 ps, cooled it to 1400 K in 9 ps and then to 100 K, and relaxed it. r²SCAN at 500 eV (PAW, Γ point, dipole correction) then relaxed it for up to 12 steps, towards 0.12 eV/Å. Atoms tagged 0 stayed where the potentials put them, and those tagged 2 moved as one body. The undoped stacks' and crystalline oxides' values were calculated beforehand in the DFT code, with the same PAW files. A threshold shift is the vacuum step of a blank, which is the same stack with a layer of HfO₂, less this stack's.", "check_against_measurements": "This method missed its check: for six elements, differences between mean shifts were 0.32 V off, where 0.25 was allowed and predicting no change gives 0.44. That supports a large change's direction, and not its size. The other quantities are unchecked. No measured shift was compared for Bi. No measured shift was compared for Ge.", "limits": "There is no silicon channel, gate metal or fixed charge, and the layer was put at the interface by hand. The potentials have no explicit long-range electrostatics. PET-MAD's energies favour large dipoles more than r²SCAN's do, so it probably exaggerates differences between layers. The slab's free faces can set its gap. The melt's height is fixed by an assumed volume for each oxide, which the added thickness mostly repeats.", "note": "This is one small glass. Its step scatters from glass to glass by 0.6 to 1.2 V, depending on the layer, so only the mean of many is a prediction. A state's shares are as the DFT code divides it among the atoms, and another division would give other shares.", "zero_of_the_shifts": "The blank only adds HfO₂ to HfO₂, which should shift nothing, yet its vacuum step lies 0.26 ± 0.05 V from that of the stack with no layer, for an unknown cause. So the zero of these shifts is unsure by about that much, and those from the blank were mostly more negative than the measured ones.", "threshold_shift_of_all_cells_V": {"mean": -0.493, "standard_error": 0.067, "cells": 128, "mean_from_the_stack_with_no_layer": -0.228}, "r2SCAN": {"vacuum_step_hafnia_less_silica_eV": -0.583, "slab_gap_eV": 3.592, "highest_filled_state_shares": {"O": 0.81, "Si": 0.0, "Hf": 0.02, "Bi": 0.15, "Ge": 0.02}, "lowest_empty_state_shares": {"O": 0.48, "Si": 0.0, "Hf": 0.11, "Bi": 0.37, "Ge": 0.04}, "threshold_shift_V": -0.508, "largest_force_left_eV_per_angstrom": 0.084, "dopants": {"Bi": {"effective_coordination_number": 4.16, "oxygen_bond_angstrom": 2.234, "share_of_its_oxygens_on_Si": 0.07, "share_of_its_oxygens_on_Hf": 0.64}, "Ge": {"effective_coordination_number": 4.18, "oxygen_bond_angstrom": 1.777, "share_of_its_oxygens_on_Si": 0.12, "share_of_its_oxygens_on_Hf": 0.62}}, "Si_O_Si_bridges": 47, "oxygens_on_one_Si": 2, "O_O_bonds": 0}, "structure_from_the_learned_potentials": {"cell_angstrom": [10.5, 10.5, 30.0], "elements": "O O O Si O O Si Si O O O O O O Si O O Si Si O O O Si O O Si Si Si Si O O O Si Si O O O O O O O O O Si O Si O O O O O O Si Si Si O Si O Si O Si O O Si O Si Si O O O O O O O Hf Hf O O O Hf O O O Hf O Hf Hf O O O O Hf O Hf O O Hf O Hf O Hf O O Hf O Hf O O O O O O Hf O O O O Hf Hf Hf O O O O O Hf O Hf O O O Hf Hf Hf O O Hf O Hf O O O O O O O O O O O Bi O O Bi Bi O Ge Ge O Ge O Bi O O Ge O", "tags": "0101010001001100011110011111000000101000011100110011001110000000111100112121111221111222211111112111122221221222211122112221111212112112212211211111111111111111111111", "positions_angstrom": [[1.491, 1.993, 9.063], [5.188, 5.628, 14.119], [9.067, 2.102, 5.558], [4.759, 9.264, 11.843], [9.126, 8.83, 7.715], [2.506, 6.089, 12.517], [10.117, 4.784, 8.439], [3.852, 3.66, 6.727], [1.049, 8.034, 7.782], [4.896, 8.667, 10.364], [8.272, 7.332, 5.715], [5.706, 0.946, 8.285], [7.506, 2.139, 9.989], [0.183, 10.195, 9.084], [5.2, 6.271, 7.341], [8.322, 10.027, 5.52], [3.523, 3.583, 8.287], [0.737, 0.88, 9.969], [2.227, 4.54, 12.189], [2.357, 4.309, 10.567], [8.815, 8.852, 11.989], [2.605, 4.09, 5.814], [10.39, 8.672, 8.718], [3.185, 3.775, 13.251], [9.375, 6.218, 12.024], [8.55, 2.066, 11.241], [7.616, 9.886, 11.666], [9.816, 4.689, 11.618], [1.323, 4.971, 6.189], [8.034, 4.657, 5.911], [4.728, 7.453, 6.335], [4.507, 6.543, 8.788], [7.152, 0.854, 9.036], [3.943, 8.838, 6.631], [2.554, 7.575, 10.328], [4.949, 4.838, 6.637], [10.076, 4.692, 10.025], [9.481, 3.463, 7.735], [6.614, 1.457, 5.839], [8.233, 0.871, 7.817], [0.058, 4.29, 5.449], [7.331, 10.076, 10.056], [5.864, 8.246, 17.236], [3.852, 7.878, 9.413], [1.112, 4.947, 7.817], [1.286, 8.006, 6.169], [10.036, 1.613, 10.773], [3.437, 2.144, 10.757], [4.82, 10.1, 6.204], [6.773, 6.34, 7.602], [8.676, 3.549, 11.928], [10.083, 7.746, 9.992], [9.26, 3.594, 6.118], [5.319, 1.043, 6.694], [2.703, 3.032, 9.591], [0.841, 8.065, 12.274], [2.89, 1.024, 11.813], [9.29, 6.03, 7.8], [9.034, 8.709, 6.091], [0.013, 8.662, 5.441], [8.076, 6.075, 6.718], [2.578, 8.879, 5.781], [1.52, 6.485, 5.692], [8.101, 0.973, 6.194], [6.295, 9.234, 12.402], [2.352, 7.563, 11.941], [9.896, 7.721, 11.597], [6.943, 2.802, 18.064], [3.565, 8.89, 8.21], [4.25, 2.17, 6.298], [1.824, 0.155, 10.936], [7.287, 0.051, 17.351], [6.939, 5.391, 23.852], [9.324, 4.516, 15.961], [4.227, 5.628, 23.952], [9.236, 0.178, 17.055], [4.885, 0.986, 17.847], [7.512, 8.579, 19.328], [3.16, 4.912, 15.98], [4.344, 1.725, 23.992], [8.251, 0.276, 23.994], [3.527, 8.269, 16.309], [0.076, 10.33, 15.489], [2.783, 5.446, 19.484], [2.556, 0.018, 15.528], [7.008, 7.318, 23.166], [1.445, 3.584, 22.383], [5.305, 7.341, 24.385], [0.025, 3.508, 23.971], [10.262, 7.337, 20.164], [9.247, 0.509, 19.219], [6.044, 9.896, 18.805], [0.564, 2.538, 14.965], [2.321, 8.906, 19.953], [0.419, 1.852, 21.75], [6.944, 3.773, 20.5], [9.601, 9.098, 23.787], [2.388, 6.884, 20.85], [6.242, 4.645, 18.579], [2.022, 1.322, 13.141], [1.556, 9.025, 16.593], [8.067, 8.076, 24.559], [8.354, 6.201, 22.021], [9.217, 5.128, 23.546], [5.734, 1.974, 22.559], [3.649, 2.028, 19.053], [2.758, 2.134, 22.91], [4.937, 5.415, 22.137], [6.572, 5.361, 16.753], [2.373, 5.04, 23.389], [3.022, 0.017, 24.151], [8.526, 9.032, 22.077], [6.429, 3.896, 22.404], [4.387, 3.866, 19.142], [3.194, 9.371, 21.789], [4.248, 9.001, 19.161], [10.3, 6.788, 24.032], [4.216, 8.955, 23.621], [6.18, 1.586, 16.256], [7.961, 2.127, 19.774], [4.674, 3.675, 24.466], [5.535, 0.036, 24.112], [8.062, 3.315, 23.45], [0.624, 10.018, 20.621], [2.228, 3.928, 20.613], [9.756, 5.366, 19.993], [7.429, 7.431, 15.086], [9.428, 1.82, 23.329], [4.664, 6.208, 18.678], [0.249, 0.37, 23.939], [8.043, 5.64, 19.004], [9.32, 9.024, 20.134], [6.871, 0.135, 22.486], [0.666, 1.498, 19.505], [0.864, 5.285, 18.71], [2.92, 7.368, 23.847], [1.73, 0.238, 22.418], [6.464, 0.608, 20.288], [1.337, 6.845, 22.64], [5.842, 8.789, 22.219], [2.592, 1.0, 20.404], [0.107, 5.145, 21.909], [0.879, 8.814, 22.755], [8.326, 1.427, 21.68], [1.614, 10.06, 18.328], [9.703, 3.198, 19.834], [0.631, 4.284, 12.462], [3.604, 8.389, 12.618], [7.987, 0.879, 12.223], [9.766, 8.885, 17.725], [7.974, 7.328, 17.371], [8.234, 1.769, 15.625], [5.2, 3.045, 15.286], [7.207, 5.355, 14.72], [5.398, 8.552, 14.988], [1.98, 2.386, 18.244], [9.614, 2.824, 15.96], [4.139, 4.334, 14.678], [4.282, 0.263, 12.093], [4.175, 7.692, 17.853], [10.07, 1.973, 17.462], [1.05, 5.371, 16.359], [2.396, 7.442, 18.363], [0.78, 7.341, 15.843], [1.355, 0.97, 14.751], [5.788, 0.074, 15.127]]}, "structure_after_r2SCAN": {"cell_angstrom": [10.5, 10.5, 30.0], "elements": "O O O Si O O Si Si O O O O O O Si O O Si Si O O O Si O O Si Si Si Si O O O Si Si O O O O O O O O O Si O Si O O O O O O Si Si Si O Si O Si O Si O O Si O Si Si O O O O O O O Hf Hf O O O Hf O O O Hf O Hf Hf O O O O Hf O Hf O O Hf O Hf O Hf O O Hf O Hf O O O O O O Hf O O O O Hf Hf Hf O O O O O Hf O Hf O O O Hf Hf Hf O O Hf O Hf O O O O O O O O O O O Bi O O Bi Bi O Ge Ge O Ge O Bi O O Ge O", "tags": "0101010001001100011110011111000000101000011100110011001110000000111100112121111221111222211111112111122221221222211122112221111212112112212211211111111111111111111111", "positions_angstrom": [[1.491, 1.993, 9.063], [5.382, 5.789, 13.923], [9.067, 2.102, 5.558], [4.801, 9.236, 11.808], [9.126, 8.83, 7.715], [2.512, 6.112, 12.505], [10.117, 4.784, 8.439], [3.852, 3.66, 6.727], [1.049, 8.034, 7.782], [4.929, 8.627, 10.338], [8.272, 7.332, 5.715], [5.706, 0.946, 8.285], [7.54, 2.134, 9.985], [0.178, 10.19, 9.1], [5.2, 6.271, 7.341], [8.322, 10.027, 5.52], [3.523, 3.583, 8.287], [0.769, 0.865, 9.978], [2.296, 4.545, 12.208], [2.411, 4.269, 10.591], [8.85, 8.851, 11.947], [2.605, 4.09, 5.814], [10.39, 8.672, 8.718], [3.333, 3.865, 13.248], [9.435, 6.207, 12.019], [8.586, 2.057, 11.241], [7.654, 9.882, 11.638], [9.874, 4.674, 11.619], [1.323, 4.971, 6.189], [8.034, 4.657, 5.911], [4.728, 7.453, 6.335], [4.507, 6.543, 8.788], [7.152, 0.854, 9.036], [3.943, 8.838, 6.631], [2.558, 7.573, 10.316], [4.949, 4.838, 6.637], [10.109, 4.678, 10.02], [9.481, 3.463, 7.735], [6.614, 1.457, 5.839], [8.233, 0.871, 7.817], [0.058, 4.29, 5.449], [7.344, 10.07, 10.033], [6.188, 8.489, 17.08], [3.852, 7.874, 9.409], [1.112, 4.947, 7.817], [1.286, 8.006, 6.169], [10.078, 1.588, 10.8], [3.561, 2.112, 10.633], [4.82, 10.1, 6.204], [6.773, 6.34, 7.602], [8.728, 3.539, 11.922], [10.101, 7.723, 9.976], [9.26, 3.594, 6.118], [5.319, 1.043, 6.694], [2.721, 3.021, 9.578], [0.86, 8.094, 12.255], [3.012, 1.024, 11.708], [9.29, 6.03, 7.8], [9.034, 8.709, 6.091], [0.013, 8.662, 5.441], [8.076, 6.075, 6.718], [2.578, 8.879, 5.781], [1.52, 6.485, 5.692], [8.101, 0.973, 6.194], [6.344, 9.197, 12.344], [2.367, 7.584, 11.933], [9.929, 7.716, 11.584], [7.291, 3.056, 17.889], [3.565, 8.89, 8.21], [4.25, 2.17, 6.298], [1.913, 0.142, 10.877], [7.621, 0.278, 17.201], [7.334, 5.662, 23.677], [9.584, 4.74, 15.767], [4.622, 5.899, 23.777], [9.556, 0.419, 16.934], [5.236, 1.207, 17.693], [7.886, 8.822, 19.143], [3.48, 5.128, 15.952], [4.738, 1.996, 23.816], [8.646, 0.547, 23.819], [3.818, 8.477, 16.173], [0.355, 10.514, 15.355], [3.136, 5.702, 19.31], [2.844, 0.21, 15.397], [7.403, 7.589, 22.99], [1.84, 3.855, 22.208], [5.7, 7.612, 24.21], [0.42, 3.779, 23.796], [10.659, 7.605, 20.013], [9.614, 0.771, 19.071], [6.391, 10.129, 18.667], [0.877, 2.737, 14.861], [2.668, 9.161, 19.805], [0.806, 2.133, 21.572], [7.326, 4.052, 20.319], [9.996, 9.369, 23.612], [2.786, 7.126, 20.689], [6.588, 4.887, 18.424], [2.159, 1.439, 12.996], [1.852, 9.218, 16.505], [8.462, 8.347, 24.383], [8.749, 6.472, 21.846], [9.612, 5.398, 23.371], [6.129, 2.245, 22.383], [3.982, 2.282, 18.865], [3.152, 2.405, 22.735], [5.332, 5.686, 21.962], [6.88, 5.638, 16.604], [2.768, 5.311, 23.214], [3.417, 0.288, 23.976], [8.921, 9.302, 21.902], [6.824, 4.167, 22.229], [4.75, 4.103, 18.965], [3.577, 9.64, 21.609], [4.6, 9.231, 19.014], [10.695, 7.058, 23.856], [4.611, 9.226, 23.446], [6.512, 1.807, 16.103], [8.327, 2.392, 19.607], [5.069, 3.946, 24.291], [5.93, 0.306, 23.937], [8.457, 3.586, 23.275], [0.988, 10.29, 20.466], [2.601, 4.166, 20.416], [10.098, 5.642, 19.848], [7.67, 7.636, 14.862], [9.823, 2.091, 23.153], [4.999, 6.46, 18.528], [0.644, 0.641, 23.764], [8.399, 5.938, 18.81], [9.699, 9.283, 19.954], [7.266, 0.406, 22.311], [1.021, 1.771, 19.349], [1.203, 5.548, 18.529], [3.315, 7.639, 23.672], [2.125, 0.509, 22.243], [6.846, 0.861, 20.122], [1.732, 7.116, 22.465], [6.237, 9.06, 22.043], [2.965, 1.271, 20.232], [0.493, 5.407, 21.73], [1.274, 9.085, 22.579], [8.712, 1.71, 21.504], [1.97, 10.33, 18.182], [10.055, 3.482, 19.675], [0.695, 4.27, 12.45], [3.612, 8.423, 12.581], [8.011, 0.867, 12.207], [10.144, 9.143, 17.615], [8.311, 7.555, 17.181], [8.549, 1.982, 15.456], [5.5, 3.274, 15.166], [7.416, 5.563, 14.549], [5.684, 8.775, 14.878], [2.317, 2.659, 18.067], [9.904, 3.055, 15.807], [4.37, 4.523, 14.595], [4.393, 0.26, 12.011], [4.502, 7.938, 17.71], [10.365, 2.234, 17.319], [1.328, 5.548, 16.22], [2.712, 7.715, 18.219], [1.062, 7.529, 15.753], [1.61, 1.147, 14.655], [6.149, 0.29, 14.973]]}, "run_times": ["melt and quench of 2 cells with the learned potential PET-MAD, 64 runs (166 atoms): 2,166 to 7,622 s each on 4 vCPUs (AMD EPYC, Intel Xeon).", "r²SCAN relaxation, 128 runs (166 atoms): 136 to 1,329 s each on 16 vCPUs (AMD EPYC, Intel Xeon).", "HSE06 single point, 4 runs (166 atoms): 404 to 640 s each on 16 vCPUs (AMD EPYC, Intel Xeon)."]}